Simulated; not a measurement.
{"formula": "ErCuPb", "space_group": "P6_3mc", "property": "Bader charges", "method": {"name": "r²SCAN, with Bader's analysis of the density", "program": "our DFT code", "known_error": "In our tests on ten compounds of lanthanides with 4f in the core, our DFT code's charge on the lanthanide was 0.03 to 0.08 e higher than VASP's, and no other element's differed by more."}, "notes": ["A Bader charge is not an oxidation state: in a salt it's usually smaller, and in an alloy it also counts how the atoms share the space.", "Our own script averages the atoms' charges, and gives any maximum of the density on a bond between two like atoms of a non-metal or metalloid to those atoms.", "Electrons between the atoms, as in an electride, count as an atom's unless the density has a maximum there.", "The values leave out spin–orbit coupling.", "The remaining notes are on the crystal's structure and ground state.", "A real form can lie above another if it is made at high pressure or temperature. DFT can also misrank two forms, as r²SCAN puts rutile above anatase, and hcp Co above bcc.", "Er is calculated as trivalent, with its 4f electrons held in the core, so their moment and levels are left out. Its PAW file is pslibrary's, regenerated with an added f projector that was set by agreement with VASP.", "The ground state's values with spin–orbit coupling are our DFT code's without it, plus the changes that VASP finds in r²SCAN, since our DFT code can't add it with our PAW files that hold 4f electrons in the core."], "values": {"mean_charges_e": {"Er": 1.55, "Cu": -0.53, "Pb": -1.01}, "mean_basin_volumes_Å3": {"Er": 17.0, "Cu": 18.0, "Pb": 30.3}}, "structure": {"cell": {"a": 4.544, "c": 7.307}, "sites": [["Er", "2a", 0, 0, 0], ["Cu", "2b", "1/3", "2/3", 0.1662], ["Pb", "2b", "1/3", "2/3", 0.7694]], "relaxed_in": "r²SCAN", "starting_structure": "a calculated one from the Materials Project"}, "ground_state": {"method": "r²SCAN", "program": "our DFT code", "energy_above_hull_meV_per_atom": 29, "magnetic_order_without_4f_moments": "none"}, "notes_on_the_results": {"notes": ["The remaining notes are on the crystal's structure and ground state.", "The crystal lies 29 meV per atom above another structure of this formula, one built by analogy with a form of ErAuPb, in space group F-43m."]}, "run_times": {"this_property": ["Our DFT code, r²SCAN single point with Bader charges (6 atoms, 847 k-points): 24 s on 4 vCPUs (AMD EPYC)."]}}